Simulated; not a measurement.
{"formula": "Hf2Mo3Cr", "space_group": "R-3m", "property": "electric field gradients and quadrupole couplings", "method": {"name": "r²SCAN", "program": "dft", "known_error": "In our tests on 74 crystals, none a known magnet or with a U, 83 quadrupole couplings lay typically 10% from the measured ones, but small ones can be far off, and in four salts with nearly degenerate d orbitals Fe's Mössbauer splittings were mostly 1.6 to 3 times too large."}, "notes": ["The gradients are for atoms at rest. Vzz is the tensor's principal value of largest size. A coupling is the size of eQVzz/h, for the isotope's tabulated quadrupole moment Q (Stone, IAEA, INDC(NDS)-0833, 2021).", "Spin–orbit coupling is left out, which can move the gradients at and beside Hf. In our tests it moved some heavy elements' by next to nothing, and Bi's in Bi₂Se₃ by over half.", "The gradients are those of the magnetic state, whose order, uneven filling of the orbitals or slight distortion can give a site a gradient or an asymmetry that the structure's symmetry forbids. Where it makes a site's atoms differ, the largest is given. An NQR line leaves out the hyperfine field of that order, which would split it.", "The remaining notes are on the crystal's structure and ground state.", "r²SCAN puts the magnetic metals Cr, Fe and Co too low in energy beside many of their compounds, so one that has been made can seem unstable, most of all where that element is among its competing phases.", "r²SCAN can give a metal moments that are too large, or that the real one lacks, and can choose the wrong order."], "caution": "Some of these results are doubtful; see the notes after them.", "values": {"sites": {"Hf": {"Vzz_1e21_V_per_m2": -3.52, "asymmetry": 0.0, "isotope": "177Hf", "quadrupole_coupling_size_MHz": 287, "highest_NQR_line_MHz": 61.5}, "Mo": {"Vzz_1e21_V_per_m2": -3.78, "asymmetry": 0.88, "isotope": "95Mo", "quadrupole_coupling_size_MHz": 2.01, "highest_NQR_line_MHz": 0.543}, "Cr": {"Vzz_1e21_V_per_m2": -1.56, "asymmetry": 0.0, "Vzz_axis": "along c", "isotope": "53Cr", "quadrupole_coupling_size_MHz": 5.65, "highest_NQR_line_MHz": 2.82}}}, "structure": {"cell": {"a": 5.24, "c": 13.083}, "sites": [["Hf", "6c", 0, 0, 0.3749], ["Mo", "9d", 0.5, 0, 0.5], ["Cr", "3a", 0, 0, 0]], "relaxed_in": "r²SCAN", "starting_structure": "a calculated one from the Alexandria database"}, "ground_state": {"method": "r²SCAN", "program": "dft", "energy_above_hull_meV_per_atom": 31, "magnetic_order": "antiferromagnetic"}, "notes_on_the_results": {"notes": ["By Löwdin's projections, Cr's d orbitals hold 5.08 electrons, and dxy + dx²−y² − (dxz + dyz)/2 − dz² is −0.04, with z along the axis of Vzz. These counts move charge from anions to cations, so they compare only between sites with like neighbours, and to about 0.03 electron. A positive imbalance makes Vzz more positive, but uneven p orbitals, which aren't counted, often outweigh it.", "At Hf and Mo, a coarser mesh of k-points may change the gradient by up to a quarter, or by 0.04 × 10²¹ V/m² where it is small.", "Where the asymmetry is near 1, Vzz's sign and axis say little."]}, "run_times": {"this_property": ["r²SCAN single point with electric field gradients, 2 runs (12 atoms, spin-polarised): 26 s (500 k-points) and 32 s (864 k-points) on 16 vCPUs (AMD EPYC).", "r²SCAN single point (12 atoms, 500 k-points, spin-polarised): 19 s on 16 vCPUs (AMD EPYC).", "Together these used 21 vCPU-minutes."]}}